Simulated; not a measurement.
{"formula": "La2Cu3InGa4", "space_group": "P-4m2", "property": "orbital make-up of the electronic states", "method": {"name": "r²SCAN, with Löwdin's projections of the states", "program": "our DFT code", "known_error": "In our tests on 61 crystals, our DFT code and VASP agreed within 0.05 eV on a centre and 1 point on a share nine times in ten, but another choice of orbitals often changes a share by 10 to 60% of itself, and typically moves a centre by 0.1 eV, or by 0.3 for an early metal's d and 0.7 for a metal's p."}, "notes": ["Our DFT code projects the states on free atoms' orbitals, made orthogonal by Löwdin's method, and our own script averages over energy, so counts and shares are approximate.", "A shell's centre is the mean energy of the middle 80% of its filled states, over all its element's atoms, and its marks are the means around their 10% and 90% points. Its count includes its share of the bonds, so a formally empty shell has one too.", "Energies are from the Fermi level, and states are counted down to −12 eV, or −17 for La 5d, In 5s, In 5p, Ga 4s and Ga 4p. A shell may have gaps between its marks, so its centre is a mean and needn't be a level. Weight in a distant band can pull a mark far out, and the centre too.", "Densities of states are of both spins, and are converged to about 5%, except beside narrow peaks and in dips. Those at the Fermi level are averaged over about 0.1 eV, so beside a steep edge they take in its tail.", "The rest of the states lies in shells that aren't named, such as most elements' outer s, or in no orbital, as between the atoms. Most metals' empty p shells aren't projected on, so their neighbours' counts and shares take in part of that weight.", "The d shell of La is wide enough to take in part of the neighbours' states, so its weight in the filled states and at the Fermi level can be too high.", "The f shell of La is empty in the free atom, so its count is mixed in from other states, and its weight in the filled states and at the Fermi level depends much on the projection.", "These states are calculated without spin–orbit coupling, which would split In 5p."], "values": {"filled_shells": {"La 5d": {"electrons_per_atom": 2.2, "centre_eV": -2.23, "lower_mark_eV": -6.7, "upper_mark_eV": -0.3}, "La 4f": {"electrons_per_atom": 0.1, "centre_eV": -1.65, "lower_mark_eV": -4.6, "upper_mark_eV": -0.2}, "Cu 3d": {"electrons_per_atom": 9.7, "centre_eV": -3.18, "lower_mark_eV": -3.9, "upper_mark_eV": -2.3}, "In 5s": {"electrons_per_atom": 0.9, "centre_eV": -6.35, "lower_mark_eV": -9.0, "upper_mark_eV": -2.4}, "In 5p": {"electrons_per_atom": 2.1, "centre_eV": -3.4, "lower_mark_eV": -7.3, "upper_mark_eV": -0.7}, "Ga 4s": {"electrons_per_atom": 1.2, "centre_eV": -6.32, "lower_mark_eV": -8.7, "upper_mark_eV": -2.0}, "Ga 4p": {"electrons_per_atom": 2.3, "centre_eV": -2.52, "lower_mark_eV": -6.5, "upper_mark_eV": -0.5}}, "states_at_the_fermi_level_per_eV_per_atom": 0.39, "mean_states_per_eV_per_atom_in_ranges_from_the_fermi_level": {"−1.5 to 0 eV": 0.55, "−0.3 to 0 eV": 0.45, "0 to 0.3 eV": 0.38, "0 to 1.5 eV": 0.3}, "shares_at_the_fermi_level_percent": {"La 5d": 37, "Ga 4p": 35, "Cu 3d": 9, "In 5p": 5, "La 4f": 4, "Ga 4s": 3, "In 5s": 1, "the rest": 7}, "states_at_the_fermi_level_per_eV_per_atom_of_its_element": {"La 5d": 0.73, "La 4f": 0.078, "Cu 3d": 0.12, "In 5s": 0.02, "In 5p": 0.18, "Ga 4s": 0.032, "Ga 4p": 0.34}}, "structure": {"cell": {"a": 4.288, "c": 10.556}, "sites": [["La", "2g", 0, 0.5, 0.2626], ["Cu", "1a", 0, 0, 0], ["Cu", "2g", 0, 0.5, 0.6201], ["In", "1b", 0.5, 0.5, 0], ["Ga", "1c", 0.5, 0.5, 0.5], ["Ga", "1d", 0, 0, 0.5], ["Ga", "2g", 0, 0.5, 0.8486]], "relaxed_in": "r²SCAN", "starting_structure": "a calculated one from the Alexandria database"}, "ground_state": {"method": "r²SCAN", "program": "our DFT code", "energy_above_hull_meV_per_atom": 15, "magnetic_order": "none"}, "notes_on_the_results": {"notes": ["Within 1.5 eV of the Fermi level the density of states, per eV and atom and averaged over about 0.1 eV, is highest (0.70) at −0.95 eV. Within 1.5 eV of the Fermi level it is lowest (0.15) at +1.30 eV."]}, "run_times": {"this_property": ["Our DFT code, r²SCAN single point with density of states (10 atoms, 256 k-points, 1,575-point k-mesh for the density of states): 29 s on 16 vCPUs (AMD EPYC)."]}}